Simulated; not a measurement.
{"formula": "PuOBr", "space_group": "P4/nmm", "property": "effective masses", "method": {"name": "r²SCAN without spin–orbit coupling or phonons, as the bare bands' conductivity masses, averaged over each edge's carriers at 300 K", "program": "The DFT code and BoltzTraP2 26.3.1"}, "notes": ["A carrier's mass is the harmonic mean over directions.", "The distance to the next band is the least at one k-point, among the states within 0.1 eV of the edge.", "The masses are averaged over magnetic domains.", "The moments are held in their order, which a real crystal may have lost at 300 K. Another order, even of nearly the same energy, can halve or double a heavy mass.", "Values are capped at 50 mₑ. A heavier mass is only rough, and the interpolation's noise can make it far too light.", "In reality an actinide's 5f bands are much changed by spin–orbit coupling and by correlation, which are left out, so the figures for any edge that is made of them are only a rough guide.", "Coordinates of k are in the reciprocal axes of the conventional cell.", "The remaining notes are on the crystal's structure and ground state.", "A partly filled 5f shell has several states in r²SCAN, and a calculation can end in one that is up to 0.1 eV per atom above the lowest, with another gap and another ranking of the magnetic orders.", "r²SCAN puts the filled 5f levels of plutonium too high and the empty ones too low, so the real gap may be much wider than r²SCAN's, as it was by 1.5 to 2 eV in our tests of three dioxides.", "The ground state's two gaps alone don't show whether spin–orbit coupling has inverted the bands.", "With spin–orbit coupling a gap in r²SCAN is usually too narrow, unless the bands are inverted, so it needn't be nearer the real one than the gap without.", "r²SCAN can choose the wrong magnetic order, or give one to a crystal that really has none."], "caution": "Some of these results are doubtful; see the notes after them.", "structure": {"origin_choice": 2, "cell": {"a": 3.96, "c": 8.407}, "sites": [["Pu", "2c", 0.25, 0.25, 0.1465], ["O", "2a", 0.75, 0.25, 0], ["Br", "2c", 0.25, 0.25, 0.6636]], "relaxed_in": "r²SCAN", "starting_structure": "a measured one from the Crystallography Open Database"}, "values": {"electron_mass_mₑ": 6.6, "electron_masses_by_direction_mₑ": {"in the ab plane": 4.4, "along c": "over 50"}, "electron_density_of_states_mass_mₑ": 7.4, "effective_density_of_conduction_states_at_300_K_per_cm3": 5.1e+20, "conduction_bottom_at": "Γ", "distance_to_the_next_conduction_band_of_its_spin_eV": 0.08, "hole_mass_mₑ": 27, "hole_masses_by_direction_mₑ": {"in the ab plane": 22, "along c": 45}, "hole_density_of_states_mass_mₑ": 33, "effective_density_of_valence_states_at_300_K_per_cm3": 4.8e+21, "valence_top_at": "near k = (0.19, 0.14, 0.5)", "distance_to_the_next_valence_band_of_its_spin_eV": 0.29}, "ground_state": {"method": "r²SCAN", "program": "dft", "energy_above_hull_meV_per_atom": 0, "magnetic_order": "antiferromagnetic"}, "notes_on_the_results": {"notes": ["Electrons, whose edge lies at Γ: 4.43 mₑ in the ab plane and 500 along c, with a harmonic mean of 6.61. Their density-of-states mass, with all bands and valleys, is 7.40 mₑ. At the edge's own wavevector, the next band of its spin lies 0.14 eV higher. Among the states within 0.1 eV of the edge, that vertical distance falls to about 0.08 eV.", "The gap of these bands, 0.50 eV, is well under HSE06's, 2.85, so their edges may be other states than the real ones, or have other shapes.", "The remaining notes are on the crystal's structure and ground state.", "Its volume ends 8% larger and its cell's c ends 11% longer than in the measured structure from which it began, which is beyond the usual error.", "The ground state's moments on plutonium are the spins alone, without the orbital moments that spin–orbit coupling brings. The real moments on plutonium, and their order, may be quite different, or they may vanish.", "A distortion to a lower symmetry strains the crystal by up to 0.6% and shifts atoms by up to 0.06 Å, which is averaged out in the structure that is given."], "on_the_method": {"known_error": "We have no test on magnets or on bands as narrow as its electrons' and holes', whose masses depend strongly on the functional, and whose real carriers often hop as small polarons."}}, "run_times": {"this_property": ["r²SCAN single point with band energies, 4 runs (6 atoms, 294 k-points, spin-polarised): from 53 s (bands at 320 k-points) to 68 s (bands at 304 k-points) on 16 vCPUs (AMD EPYC), summing to 3.8 min.", "r²SCAN single point with band energies (6 atoms, 294 k-points, bands at 1 k-point, spin-polarised): 2.7 min on 4 vCPUs (AMD EPYC).", "BoltzTraP2, band interpolation and Boltzmann transport (6 atoms, 8 bands, 377 irreducible k-points): 7 s on 4 vCPUs (Intel Xeon).", "Together these used 72 vCPU-minutes."]}}